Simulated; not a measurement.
{"material": "amorphous SiO₂/largely crystalline HfO₂ with an oxide layer of 75% Rb and 25% Ge", "family": "dipole layers between amorphous silica and largely crystalline hafnia", "design": {"dopant": "Rb", "codopant": "Ge", "share": 25}, "added_cations_1e14_per_cm2": {"Ge": 1.81, "Rb": 5.44}, "method": "Learned potentials made this structure. NEP89 quenched the two films, and PET-MAD relaxed them, and then, with every mass set to 25 u, melted the middle of the stack at 5000 K, held it at 3200 K for 4.5 ps, cooled it to 1400 K in 9 ps and then to 100 K, and relaxed it. r²SCAN at 500 eV (PAW, Γ point, dipole correction) then relaxed it for up to 12 steps, towards 0.12 eV/Å. Atoms tagged 0 stayed where the potentials put them, and those tagged 2 moved as one body. The undoped stacks' and crystalline oxides' values were calculated beforehand in the DFT code, with the same PAW files. A threshold shift is the vacuum step of a blank, which is the same stack with a layer of HfO₂, less this stack's.", "check_against_measurements": "This method missed its check: for six elements, differences between mean shifts were 0.32 V off, where 0.25 was allowed and predicting no change gives 0.44. That supports a large change's direction, and not its size. The other quantities are unchecked. No measured shift was compared for Ge. No measured shift was compared for Rb.", "limits": "There is no silicon channel, gate metal or fixed charge, and the layer was put at the interface by hand. The potentials have no explicit long-range electrostatics. PET-MAD's energies favour large dipoles more than r²SCAN's do, so it probably exaggerates differences between layers. The slab's free faces can set its gap. The melt's height is fixed by an assumed volume for each oxide, which the added thickness mostly repeats.", "note": "This is one small glass. Its step scatters from glass to glass by 0.6 to 1.2 V, depending on the layer, so only the mean of many is a prediction. A state's shares are as the DFT code divides it among the atoms, and another division would give other shares.", "zero_of_the_shifts": "The blank only adds HfO₂ to HfO₂, which should shift nothing, yet its vacuum step lies 0.26 ± 0.05 V from that of the stack with no layer, for an unknown cause. So the zero of these shifts is unsure by about that much, and those from the blank were mostly more negative than the measured ones.", "threshold_shift_of_all_cells_V": {"mean": -1.638, "standard_error": 0.102, "cells": 123, "mean_from_the_stack_with_no_layer": -1.373}, "r2SCAN": {"vacuum_step_hafnia_less_silica_eV": 0.004, "slab_gap_eV": 3.803, "highest_filled_state_shares": {"O": 0.91, "Si": 0.0, "Hf": 0.06, "Rb": 0.03, "Ge": 0.0}, "lowest_empty_state_shares": {"O": 0.61, "Si": 0.17, "Hf": 0.05, "Rb": 0.14, "Ge": 0.02}, "threshold_shift_V": -1.294, "largest_force_left_eV_per_angstrom": 0.081, "dopants": {"Ge": {"effective_coordination_number": 3.97, "oxygen_bond_angstrom": 1.758, "share_of_its_oxygens_on_Si": 0.0, "share_of_its_oxygens_on_Hf": 1.0}, "Rb": {"effective_coordination_number": 5.29, "oxygen_bond_angstrom": 2.933, "share_of_its_oxygens_on_Si": 0.77, "share_of_its_oxygens_on_Hf": 0.35}}, "Si_O_Si_bridges": 44, "oxygens_on_one_Si": 8, "O_O_bonds": 0}, "structure_from_the_learned_potentials": {"cell_angstrom": [10.5, 10.5, 29.0], "elements": "O O O Si O Si Si Si Si O O O Si O O Si O O Si O Si O O Si O Si O Si O Si O O O O O Si O O Si O Si O O O O O O Si O O O O O O O Si O Si Si Si Si O Si O O O O O Si O O O O Hf O Hf Hf O O O O O O O O O Hf Hf O O O Hf O Hf O O O O Hf O Hf O O O Hf O Hf Hf O O O O Hf Hf Hf O Hf Hf O Hf O O O Hf Hf Hf O O O Hf O Hf O O O O O O O O Hf O O O O Rb Rb Ge O Rb O Rb O O O O Ge Rb Rb", "tags": "101001111001011111000011000010001111110101010010000100011110101101010100221221221222211121211122222122112111212212211112111122121221112121111222111111111111111", "positions_angstrom": [[2.791, 5.302, 10.084], [8.64, 5.703, 7.4], [2.307, 9.819, 9.003], [5.654, 4.928, 6.59], [6.681, 10.021, 8.699], [6.0, 0.93, 9.006], [10.214, 8.554, 15.521], [2.465, 6.403, 11.308], [1.586, 4.802, 9.105], [6.353, 4.644, 8.036], [8.553, 8.902, 7.282], [8.773, 8.1, 16.292], [1.719, 0.686, 8.381], [8.318, 0.675, 12.151], [8.797, 6.852, 11.762], [8.452, 1.061, 10.581], [4.814, 0.744, 10.107], [9.543, 2.184, 10.478], [2.967, 1.622, 5.812], [2.766, 3.223, 5.501], [8.082, 9.222, 8.779], [2.188, 3.916, 7.87], [8.044, 7.758, 9.444], [0.615, 2.527, 10.721], [8.873, 7.211, 5.253], [7.969, 4.474, 8.247], [9.904, 9.843, 5.241], [2.728, 4.519, 6.454], [9.996, 7.957, 13.97], [0.227, 0.651, 5.782], [0.451, 7.987, 6.622], [4.494, 1.259, 5.318], [7.292, 0.381, 14.754], [8.952, 10.218, 9.749], [8.191, 5.018, 9.798], [2.884, 8.336, 9.192], [1.436, 1.596, 9.653], [6.309, 6.515, 10.85], [8.563, 2.838, 5.859], [3.264, 10.482, 12.2], [8.208, 5.837, 5.829], [7.135, 1.746, 9.874], [2.876, 1.287, 7.406], [5.838, 0.645, 12.652], [8.455, 3.114, 7.473], [5.592, 3.574, 5.725], [1.535, 6.003, 12.469], [9.53, 8.482, 6.068], [0.432, 0.506, 7.397], [6.58, 5.996, 5.782], [1.726, 0.815, 5.12], [2.01, 7.736, 10.428], [4.114, 5.325, 6.716], [0.811, 6.047, 8.408], [7.326, 1.817, 5.444], [7.89, 6.518, 10.451], [5.481, 9.004, 11.55], [4.709, 10.472, 11.64], [5.082, 7.587, 10.941], [1.43, 6.865, 7.156], [7.246, 10.486, 13.201], [1.761, 5.754, 6.005], [8.558, 7.557, 13.248], [0.575, 4.013, 10.035], [8.563, 4.352, 5.173], [4.003, 6.757, 11.826], [5.712, 1.647, 7.557], [4.442, 8.024, 9.512], [5.797, 2.002, 5.986], [1.047, 2.388, 12.21], [2.737, 7.598, 7.787], [9.898, 2.016, 5.478], [8.18, 3.074, 22.067], [9.654, 10.073, 23.452], [6.696, 8.362, 20.161], [9.655, 3.073, 23.452], [1.816, 8.323, 22.348], [8.777, 1.941, 16.792], [0.449, 4.821, 23.819], [2.929, 6.573, 22.064], [6.753, 4.768, 20.276], [5.65, 6.575, 21.87], [8.508, 1.325, 23.88], [3.257, 4.823, 23.878], [8.178, 6.576, 22.068], [6.985, 6.618, 18.133], [7.592, 6.434, 16.139], [8.353, 0.11, 16.481], [0.449, 8.324, 23.822], [3.728, 8.974, 16.295], [5.649, 10.074, 21.871], [2.886, 1.228, 18.799], [3.201, 4.574, 16.238], [0.544, 6.672, 19.71], [0.403, 3.073, 21.864], [5.697, 1.323, 23.827], [2.931, 3.074, 22.063], [8.509, 8.326, 23.88], [4.403, 3.072, 23.454], [4.326, 1.371, 20.233], [7.066, 1.325, 22.356], [3.256, 1.324, 23.877], [3.969, 9.989, 18.654], [9.63, 6.666, 18.361], [7.068, 4.824, 22.354], [9.154, 9.877, 18.211], [5.682, 6.372, 19.691], [0.085, 10.164, 19.746], [0.4, 10.072, 21.865], [6.798, 1.304, 20.15], [0.401, 6.574, 21.865], [8.51, 4.826, 23.879], [2.788, 4.511, 18.04], [7.064, 8.325, 22.357], [1.818, 4.822, 22.348], [1.592, 1.275, 20.304], [2.47, 8.499, 17.87], [5.507, 3.065, 19.685], [1.444, 10.273, 18.149], [4.4, 10.073, 23.455], [1.682, 8.377, 20.032], [4.065, 2.722, 18.142], [4.49, 7.536, 18.367], [8.348, 8.122, 18.742], [1.817, 1.324, 22.348], [9.654, 6.574, 23.451], [7.652, 8.894, 13.096], [5.698, 4.823, 23.824], [4.336, 4.902, 19.417], [4.401, 6.572, 23.454], [5.652, 3.073, 21.87], [5.627, 10.27, 19.801], [7.912, 6.399, 14.14], [6.545, 9.556, 17.63], [3.256, 8.323, 23.876], [1.976, 6.491, 18.224], [0.448, 1.324, 23.819], [9.317, 3.972, 18.783], [1.519, 2.862, 18.227], [8.04, 4.518, 16.205], [0.194, 2.963, 19.764], [2.928, 10.074, 22.064], [8.177, 10.074, 22.067], [5.696, 8.323, 23.829], [1.075, 8.18, 16.243], [3.093, 6.73, 14.651], [0.71, 9.734, 11.818], [5.238, 8.444, 17.006], [5.865, 7.34, 15.793], [5.328, 2.902, 15.638], [9.605, 1.341, 19.911], [5.002, 3.766, 10.898], [1.306, 4.801, 20.197], [6.615, 3.077, 18.035], [9.606, 8.367, 20.244], [9.982, 10.163, 15.418], [8.238, 3.422, 17.569], [1.93, 1.132, 14.491], [10.085, 4.452, 13.377]]}, "structure_after_r2SCAN": {"cell_angstrom": [10.5, 10.5, 29.0], "elements": "O O O Si O Si Si Si Si O O O Si O O Si O O Si O Si O O Si O Si O Si O Si O O O O O Si O O Si O Si O O O O O O Si O O O O O O O Si O Si Si Si Si O Si O O O O O Si O O O O Hf O Hf Hf O O O O O O O O O Hf Hf O O O Hf O Hf O O O O Hf O Hf O O O Hf O Hf Hf O O O O Hf Hf Hf O Hf Hf O Hf O O O Hf Hf Hf O O O Hf O Hf O O O O O O O O Hf O O O O Rb Rb Ge O Rb O Rb O O O O Ge Rb Rb", "tags": "101001111001011111000011000010001111110101010010000100011110101101010100221221221222211121211122222122112111212212211112111122121221112121111222111111111111111", "positions_angstrom": [[2.836, 5.323, 10.044], [8.64, 5.703, 7.4], [2.294, 9.808, 8.988], [5.654, 4.928, 6.59], [6.681, 10.021, 8.699], [5.998, 0.926, 8.995], [10.267, 8.733, 15.351], [2.509, 6.395, 11.294], [1.606, 4.812, 9.106], [6.353, 4.644, 8.036], [8.553, 8.902, 7.282], [8.837, 8.293, 16.121], [1.719, 0.686, 8.381], [8.342, 0.799, 12.103], [8.876, 6.91, 11.672], [8.468, 1.106, 10.525], [4.797, 0.733, 10.068], [9.561, 2.214, 10.349], [2.967, 1.622, 5.812], [2.766, 3.223, 5.501], [8.082, 9.222, 8.779], [2.188, 3.916, 7.87], [8.035, 7.748, 9.396], [0.613, 2.539, 10.716], [8.873, 7.211, 5.253], [7.969, 4.474, 8.247], [9.904, 9.843, 5.241], [2.728, 4.519, 6.454], [10.079, 8.052, 13.834], [0.227, 0.651, 5.782], [0.451, 7.987, 6.622], [4.494, 1.259, 5.318], [7.28, 0.478, 14.658], [8.948, 10.228, 9.735], [8.209, 5.01, 9.786], [2.892, 8.334, 9.193], [1.45, 1.602, 9.65], [6.346, 6.51, 10.821], [8.563, 2.838, 5.859], [3.3, 10.372, 12.159], [8.208, 5.837, 5.829], [7.131, 1.767, 9.835], [2.876, 1.287, 7.406], [5.858, 0.667, 12.55], [8.455, 3.114, 7.473], [5.592, 3.574, 5.725], [1.606, 5.949, 12.457], [9.53, 8.482, 6.068], [0.432, 0.506, 7.397], [6.58, 5.996, 5.782], [1.726, 0.815, 5.12], [2.034, 7.734, 10.434], [4.114, 5.325, 6.716], [0.811, 6.047, 8.408], [7.326, 1.817, 5.444], [7.928, 6.521, 10.422], [5.552, 9.003, 11.479], [4.738, 10.444, 11.585], [5.123, 7.583, 10.901], [1.43, 6.865, 7.156], [7.28, 10.556, 13.119], [1.761, 5.754, 6.005], [8.633, 7.635, 13.14], [0.624, 4.034, 10.061], [8.563, 4.352, 5.173], [4.048, 6.763, 11.793], [5.712, 1.647, 7.557], [4.457, 8.024, 9.483], [5.797, 2.002, 5.986], [1.015, 2.349, 12.207], [2.737, 7.598, 7.787], [9.898, 2.016, 5.478], [8.21, 3.315, 21.882], [9.684, 10.314, 23.266], [6.739, 8.604, 19.985], [9.685, 3.314, 23.267], [1.846, 8.564, 22.163], [8.871, 2.156, 16.57], [0.479, 5.062, 23.634], [2.959, 6.814, 21.879], [6.783, 5.006, 20.082], [5.68, 6.816, 21.685], [8.538, 1.566, 23.695], [3.287, 5.064, 23.693], [8.208, 6.817, 21.883], [7.033, 6.846, 17.984], [7.642, 6.644, 16.025], [8.436, 0.311, 16.314], [0.479, 8.565, 23.637], [3.801, 9.277, 16.119], [5.679, 10.314, 21.686], [2.945, 1.474, 18.616], [3.195, 4.838, 16.049], [0.594, 6.902, 19.523], [0.433, 3.314, 21.679], [5.728, 1.564, 23.642], [2.962, 3.314, 21.878], [8.539, 8.566, 23.695], [4.433, 3.313, 23.269], [4.376, 1.631, 20.039], [7.097, 1.566, 22.17], [3.286, 1.565, 23.692], [4.019, 10.224, 18.503], [9.672, 6.884, 18.186], [7.098, 5.065, 22.169], [9.247, 10.071, 18.018], [5.714, 6.613, 19.519], [0.152, 10.4, 19.558], [0.43, 10.313, 21.68], [6.845, 1.539, 19.977], [0.431, 6.815, 21.68], [8.54, 5.067, 23.694], [2.817, 4.746, 17.862], [7.095, 8.566, 22.172], [1.848, 5.063, 22.163], [1.636, 1.514, 20.112], [2.542, 8.741, 17.714], [5.555, 3.313, 19.493], [1.514, 10.52, 17.95], [4.43, 10.314, 23.27], [1.732, 8.628, 19.832], [4.107, 2.977, 17.941], [4.549, 7.779, 18.165], [8.404, 8.35, 18.597], [1.847, 1.565, 22.163], [9.684, 6.815, 23.266], [7.74, 8.987, 12.975], [5.728, 5.064, 23.639], [4.382, 5.15, 19.208], [4.431, 6.813, 23.269], [5.683, 3.314, 21.685], [5.68, 10.515, 19.629], [7.957, 6.508, 14.032], [6.622, 9.794, 17.454], [3.286, 8.564, 23.691], [2.029, 6.739, 18.05], [0.479, 1.565, 23.634], [9.364, 4.183, 18.59], [1.558, 3.09, 18.035], [8.073, 4.718, 16.052], [0.242, 3.189, 19.58], [2.958, 10.315, 21.879], [8.207, 10.315, 21.882], [5.727, 8.564, 23.644], [1.15, 8.416, 16.06], [3.182, 7.026, 14.518], [0.712, 9.797, 11.762], [5.304, 8.705, 16.815], [5.929, 7.572, 15.629], [5.359, 3.214, 15.464], [9.652, 1.565, 19.689], [5.077, 3.792, 10.86], [1.353, 5.034, 19.995], [6.674, 3.231, 17.852], [9.66, 8.598, 20.079], [10.021, 10.336, 15.188], [8.292, 3.601, 17.389], [2.147, 0.934, 14.513], [10.421, 4.423, 13.865]]}, "run_times": ["melt and quench of 2 cells with the learned potential PET-MAD, 64 runs (159 atoms): 2,054 to 6,371 s each on 4 vCPUs (AMD EPYC, Intel Xeon).", "r²SCAN relaxation, 125 runs (159 atoms): 105 to 773 s each on 16 vCPUs (AMD EPYC, Intel Xeon).", "HSE06 single point, 4 runs (159 atoms): 440 to 1,208 s each on 16 vCPUs (AMD EPYC, Intel Xeon)."]}